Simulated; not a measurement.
{"formula": "C10H16Li4N2O10", "space_group": "P-1", "property": "Bader charges", "method": {"name": "r²SCAN+rVV10, with Bader's analysis of the density", "program": "our DFT code", "known_error": "In our tests on over 100 crystals, our DFT code's and VASP's mean charges of an element differed by 0.01 e in the median, and by about 0.3 e at most, in perchlorates, where our DFT code's match a calculation with all the electrons."}, "notes": ["Sites are numbered by element in the order of the structure's list, and are given only where an element's atoms differ by 0.05 e or more.", "A Bader charge is not an oxidation state: in a salt it's usually smaller, and in an alloy it also counts how the atoms share the space.", "Our own script averages the atoms' charges, and gives any maximum of the density on a bond between two like atoms of a non-metal or metalloid to those atoms.", "The remaining notes are on the crystal's structure and ground state.", "The gap in r²SCAN+rVV10 is typically 20 to 30% too narrow, by our tests."], "caution": "The crystal's structure or ground state is in some doubt; see the notes after the results.", "structure": {"cell": {"a": 5.383, "b": 8.376, "c": 8.357, "alpha": 90.74, "beta": 92.82, "gamma": 111.86}, "sites": [["Li", "2i", 0.0876, 0.3043, 0.408], ["Li", "2i", 0.1112, 0.9143, 0.3583], ["C", "2i", 0.0388, 0.0968, 0.01], ["C", "2i", 0.0261, 0.4267, 0.736], ["C", "2i", 0.1561, 0.3676, 0.877], ["C", "2i", 0.3362, 0.0141, 0.7065], ["C", "2i", 0.379, 0.1716, 0.8142], ["O", "2i", 0.0522, 0.6709, 0.389], ["O", "2i", 0.0016, 0.5682, 0.7533], ["O", "2i", 0.1125, 0.9443, 0.6292], ["O", "2i", 0.4563, 0.3236, 0.4282], ["O", "2i", 0.4692, 0.0328, 0.3025], ["N", "2i", 0.1322, 0.1875, 0.8618], ["H", "2i", -0.0658, 0.6124, 0.014], ["H", "2i", 0.1346, 0.8744, 0.9577], ["H", "2i", 0.1932, 0.1468, 0.1088], ["H", "2i", 0.3661, 0.4571, 0.8886], ["H", "2i", 0.4866, 0.2817, 0.7425], ["H", "2i", 0.6164, 0.3759, 0.4978], ["H", "2i", 0.4847, 0.2243, 0.3794], ["H", "2i", 0.5146, 0.1733, 0.9178]], "relaxed_in": "r²SCAN+rVV10", "starting_structure": "a measured one from the Crystallography Open Database"}, "values": {"mean_charges_e": {"Li": 0.9, "C": 0.89, "O": -1.33, "N": -1.11, "H": 0.19}, "charges_of_unlike_sites_e": {"C1": 0.35, "C2": 1.73, "C3": 0.29, "C4": 1.74, "C5": 0.32, "O1": -1.36, "O2": -1.32, "O3": -1.35, "O4": -1.28, "O5": -1.32, "H1": 0.1, "H2": 0.02, "H3": 0.02, "H4": 0.04, "H5": 0.07, "H6": 0.6, "H7": 0.64, "H8": 0.03}, "mean_basin_volumes_Å3": {"Li": 3.0, "C": 6.3, "O": 16.9, "N": 10.0, "H": 5.2}}, "ground_state": {"method": "r²SCAN+rVV10", "program": "our DFT code", "energy_above_hull_meV_per_atom": 122, "magnetic_order": "none"}, "notes_on_the_results": {"notes": ["The remaining notes are on the crystal's structure and ground state.", "The crystal's relaxation moved far from the starting structure.", "Its volume ends 8% smaller than in the measured structure from which it began."]}, "run_times": {"this_property": ["Our DFT code, r²SCAN+rVV10 single point with Bader charges (42 atoms, 126 k-points): 24 s on 16 vCPUs (AMD EPYC)."]}}